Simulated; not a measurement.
{"formula": "Ca2ScS3", "space_group": "P-3m1", "property": "orbital make-up of the electronic states", "method": {"name": "r²SCAN, with Löwdin's projections of the states", "program": "our DFT code", "known_error": "In our tests on 61 crystals, our DFT code and VASP agreed within 0.05 eV on a centre and 1 point on a share nine times in ten, but another choice of orbitals often changes a share by 10 to 60% of itself, and typically moves a centre by 0.1 eV, or by 0.3 for an early metal's d and 0.7 for a metal's p."}, "notes": ["Our DFT code projects the states on free atoms' orbitals, made orthogonal by Löwdin's method, and our own script averages over energy, so counts and shares are approximate.", "A shell's centre is the mean energy of the middle 80% of its filled states, over all its element's atoms, and its marks are the means around their 10% and 90% points. Its count includes its share of the bonds, so a formally empty shell has one too.", "Energies are from the Fermi level, and states are counted down to −17 eV. A shell may have gaps between its marks, so its centre is a mean and needn't be a level. Weight in a distant band can pull a mark far out, and the centre too.", "Densities of states are of both spins, and are converged to about 5%, except beside narrow peaks and in dips. Those at the Fermi level are averaged over about 0.1 eV, so beside a steep edge they take in its tail.", "The rest of the states lies in shells that aren't named, such as most elements' outer s, or in no orbital, as between the atoms. Most metals' empty p shells aren't projected on, so their neighbours' counts and shares take in part of that weight.", "The empty d shell of Ca is projected on for the shares, and not for the counts.", "The d shells of Ca and Sc are wide enough to take in part of the neighbours' states, so their weight in the filled states and at the Fermi level can be too high."], "structure": {"cell": {"a": 3.874, "c": 9.654}, "sites": [["Ca", "2d", "1/3", "2/3", 0.3273], ["Sc", "1a", 0, 0, 0], ["S", "1b", 0, 0, 0.5], ["S", "2d", "1/3", "2/3", 0.8493]], "relaxed_in": "r²SCAN", "starting_structure": "a calculated one from the Open Quantum Materials Database"}, "values": {"filled_shells": {"Sc 3d": {"electrons_per_atom": 1.8, "centre_eV": null, "lower_mark_eV": null, "upper_mark_eV": -0.2}, "S 3p": {"electrons_per_atom": 5.2, "centre_eV": -4.73, "lower_mark_eV": -6.1, "upper_mark_eV": -3.7}}, "states_at_the_fermi_level_per_eV_per_atom": 0.28, "mean_states_per_eV_per_atom_in_ranges_from_the_fermi_level": {"−1.5 to 0 eV": 0.11, "−0.3 to 0 eV": 0.26, "0 to 0.3 eV": 0.37, "0 to 1.5 eV": 0.56}, "shares_at_the_fermi_level_percent": {"Sc 3d": 68, "Ca 3d": 19, "S 3p": 6, "the rest": 7}, "states_at_the_fermi_level_per_eV_per_atom_of_its_element": {"Ca 3d": 0.16, "Sc 3d": 1.14, "S 3p": 0.035}}, "ground_state": {"method": "r²SCAN", "program": "our DFT code", "energy_above_hull_meV_per_atom": 42, "magnetic_order": "none"}, "notes_on_the_results": {"notes": ["Part of Sc 3d lies far down, among the s bands, which pull its lower mark down to −9.5 eV, and can pull its centre too, which comes out at −3.49 eV, so neither is given as a value.", "Within 1.5 eV of the Fermi level the density of states, per eV and atom and averaged over about 0.1 eV, is highest (1.64) at the upper end of that range. Unaveraged, it is under 0.002, as in a gap or a very light band, from about −2.98 to −0.93 eV."]}, "run_times": {"this_property": ["Our DFT code, r²SCAN single point with density of states, 2 runs (6 atoms, 484 k-points, 2,800-point k-mesh for the density of states): 8 s each on 16 vCPUs (AMD EPYC).", "Of these, the runs added for the analysis of the shells (methods run: r²SCAN) used 2.1 vCPU-minutes.", "Of these, the runs added for the analysis of the Fermi level (methods run: r²SCAN) used 2.1 vCPU-minutes.", "A calculation may also rest on runs that weren't added for it."]}}